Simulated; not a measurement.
{"property": "adsorption energy", "adsorbate": "Si(nPr)Cl3", "adsorbate_name": "trichloro(propyl)silane", "adsorbate_formula": "C3H7Cl3Si", "surface": "TiN(111), with a full layer of O in the places of the next N, and H on one O in three", "series": ["Adsorption of Si(nPr)Cl3 on the metals, nitrides and oxides that meet in selective deposition, changing the surface", "Adsorption of Si(nPr)Cl3 on TiN(111), changing how the surface is ended"], "definition": "The energy of the slab with one adsorbate, less those of the relaxed clean slab and the free adsorbate, so that a negative one means binding. It has no zero-point, thermal or spin–orbit term.", "method": "Plane-wave PAW DFT, with a dipole correction and Gaussian smearing of 0.2 eV, extrapolated to none. r²SCAN+rVV10 relaxed the slabs at a cutoff of 570 eV with a shifted 2×2 mesh, and their energies are single points with a shifted 3×3 mesh. rev-vdW-DF2 and vdW-DF2 each relaxed the lowest structure and its references again, with no search of its own (so a looser form may be lower in it) and with the slab scaled to its own lattice, at 510 eV (570 for vdW-DF2). The free adsorbate is in a box, at Γ with 0.01 eV of smearing, relaxed from a conformer that the learned potential OrbMol chose. The DFT code's cutoffs are the middle of a smooth edge, and its single points have its search for lower electronic states. The slab's runs have no spin.", "slab": "The slab was cut from the bulk crystal, with 7 atomic layers, of which 4 are Ti. The lowest 3 are held at the bulk's places. A held layer of O covers its back. Its cell has 48 Ti, 36 N, 24 O and 4 H, and one adsorbate on one side, which is 1.08 per nm².", "search": "The learned potential PET-MAD with D3 and another learned potential proposed poses from 240 starts and 48 further moves. DFT took a few steps in 10 trials, and went on to relax 4. The search was for the whole molecule, and didn't look for its reactions, whose products may lie much lower. Starts were put in contact, so a barrier may lie between the gas and a structure here.", "known_errors": "This sort of face wasn't checked against measurements. On others r²SCAN+rVV10 mostly bound small adsorbates too strongly, with mean errors of 23% for atoms, radicals and CO on bare metals, 31% for other molecules there and 41% on bare conducting compounds. Against the RPA on its own structures, on Cu, Ru, Mo and TiN, r²SCAN+rVV10 bound molecules more strongly by 0.42 eV on average (44%, in 38 cases), and atoms and radicals by 0.45 eV (12%, in 17). rev-vdW-DF2 did so by 21% and 13%. In 70 random cases, two searches that were at least as thorough as this one differed by over 0.05 eV in five (by up to 1.2 eV, or about 50%), and in a sixth only one of them found a minimum with the molecule whole. So a lower structure is missed in a few per cent or more. In 25 cases, 1.3 to 2 times the area moved the energy by 0.02 eV on average (1%), and 0.19 at most. On ten metallic faces two more held layers moved CO's and O's energies by 0.06 eV on average (2%), and by 0.13 at most.", "notes": ["The full, ordered layer is an idealised ending."], "adsorption_energy_eV": {"r²SCAN+rVV10": -0.76, "rev-vdW-DF2": -0.68, "vdW-DF2": -0.7}, "agreement": "The 3 functionals agree on the sign. They span 0.08 eV, or 11% of r²SCAN+rVV10's value.", "log10_of_the_desorption_rate_per_s": {"about": "Only an estimate, which takes the binding energy for the barrier. Its prefactor of 1e16 per second is assumed, and could be off by two or three powers of ten. Each 0.1 eV of error in the energy is about another, and r²SCAN+rVV10 mostly binds too strongly, so the true rate is probably higher, and may lie outside the range. A reaction may come first.", "150 °C": {"r²SCAN+rVV10": 7, "range_over_the_functionals": [7, 8]}, "300 °C": {"r²SCAN+rVV10": 9, "range_over_the_functionals": [9, 10]}}, "in_r²SCAN+rVV10": {"geometry": {"about": "A bond here is a distance within 0.4 Å of the sum of two covalent radii, or 0.3 Å with H.", "binding": "No atom of it is within bonding distance of the surface. It accepts 2 hydrogen bonds.", "hydrogen_bonds_ang": [{"surface O–H···Cl": 2.42}, {"surface O–H···Cl": 2.57}], "height_of_its_lowest_Cl_over_the_outermost_O_ang": 2.92, "largest_move_in_the_slab_but_for_H_ang": {"Ti": 0.01}, "shortest_distance_to_its_periodic_images_ang": 4.82}, "parts_of_the_energy_eV": {"straining_the_slab": 0.01, "straining_the_adsorbate": 0.02, "between_its_periodic_images_without_the_slab": -0.02, "joining_the_two_in_those_shapes": -0.77}, "rVV10's_term_within_the_whole_eV": -0.5, "bader_charges_e": {"net_on_the_adsorbate's_atoms": 0.03, "at_its_closest_bonds_before_and_after": {"surface H (which had bonds to 1 O)": [0.61, 0.61], "adsorbate Cl (which had bonds to 1 Si)": [-0.78, -0.76]}}, "dipole_of_the_free_adsorbate_debye": 2.16, "work_function_clean_and_covered_eV": [3.53, 3.81], "d_band_centre_of_the_clean_site_from_the_fermi_level_eV": {"Ti": 0.76}, "other_relaxed_structures": [{"binding": "No atom of it is within bonding distance of the surface. It accepts 2 hydrogen bonds.", "energy_from_the_same_zero_eV": -0.73}, {"binding": "No atom of it is within bonding distance of the surface, and it has no ordinary hydrogen bond.", "energy_from_the_same_zero_eV": -0.73}], "structure": {"about": "In Å, from the slab's nearest atom, with z along the outward normal.", "cell_ang": [[10.347, 0.0, 0.0], [-5.174, 8.961, 0.0], [0.0, 0.0, 31.0]], "adsorbate": ["Si 0.36 5.80 2.55", "C -0.46 1.71 1.99", "C 0.39 2.96 2.21", "C -0.41 4.24 1.94", "H -0.92 1.73 1.00", "H -1.26 1.66 2.73", "H 0.15 0.81 2.10", "H 0.79 2.96 3.23", "H 1.25 2.94 1.53", "H -1.39 4.19 2.43", "H -0.57 4.36 0.86", "Cl -0.74 7.43 1.99", "Cl 0.45 5.80 4.60", "Cl 2.28 6.03 1.88"], "nearest_atoms_of_the_slab": ["H 0.00 0.00 0.00", "H -2.64 4.46 0.00", "H 2.58 4.55 -0.01", "O 0.01 2.98 -1.08", "H 0.01 8.88 0.00", "O 0.01 5.96 -1.07", "O -2.58 1.48 -1.07", "O -2.59 4.47 -0.96", "O 0.01 -0.01 -0.96", "O 2.59 4.47 -0.97", "O 2.59 1.48 -1.07", "Ti 0.80 4.47 -2.11", "O 2.59 7.46 -1.08", "O 0.01 8.94 -0.96", "Ti -1.68 2.91 -2.10", "Ti -1.67 6.04 -2.08", "O -2.58 7.45 -1.07", "Ti 0.91 1.55 -2.09", "Ti -1.79 -0.01 -2.10"]}}, "as_the_other_functionals_relaxed_it": {"rev-vdW-DF2": {"lattice_longer_by_percent": 0.1, "distance_from_its_H_to_Ti_ang": 3.31}, "vdW-DF2": {"lattice_longer_by_percent": 2.5, "binding": "No atom of it is within bonding distance of the surface. It accepts 1 hydrogen bond.", "distance_from_its_Cl_to_H_ang": 2.62}}, "orbital_levels_from_the_vacuum_eV": {"about": "An empty level within 1.2 eV of the vacuum is left out.", "r²SCAN+rVV10": {"free_adsorbate": {"highest_filled": -7.87}}}, "runs_below": "They are those on the slab with its adsorbate, and any that ran out of memory. The references' had like inputs, and are left out with their warnings. The first steps were stopped after six on purpose, which the DFT code can call a failure.", "run_times": ["relaxations with a learned potential, and not DFT (126 atoms): 48 s on one shared H100.", "search for poses with the learned potential PET-MAD-S 1.6.0 and D3 (126 atoms): 1,105 s on 16 vCPUs (AMD EPYC).", "r²SCAN+rVV10 first steps from several poses in the DFT code, 3 runs (126 atoms): 763 to 1,207 s each on 8 vCPUs (AMD EPYC, Intel Xeon).", "r²SCAN+rVV10 relaxation, 3 runs (126 atoms): 150 to 761 s each on 8 vCPUs (AMD EPYC).", "run in the DFT code that needed more memory, 2 runs: 444 to 914 s each on 8 vCPUs (AMD EPYC).", "r²SCAN+rVV10 single point (126 atoms): 428 s on 16 vCPUs (AMD EPYC).", "r²SCAN+rVV10 single point, 3 runs (126 atoms): 677 to 854 s each on 8 vCPUs (AMD EPYC).", "rev-vdW-DF2 relaxation (126 atoms): 550 s on 8 vCPUs (AMD EPYC).", "rev-vdW-DF2 single point (126 atoms): 190 s on 8 vCPUs (AMD EPYC).", "vdW-DF2 relaxation (126 atoms): 779 s on 8 vCPUs (AMD EPYC).", "vdW-DF2 single point (126 atoms): 122 s on 16 vCPUs (AMD EPYC)."]}